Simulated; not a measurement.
{"property": "migration barrier of a dopant or an impurity", "host": "SnO2", "host_structure": "rutile", "guest": "Sb", "defect": "interstitial Sb", "charge": 5, "unpaired_electrons": 0, "choice_of_charge": "A rough first look in r²SCAN tried the charges +5, +3, +1 and −1, and set aside −1, for which it had no lowest form that held its carriers. This one was taken as the lowest of the rest over part of the gap. It needn't be the stable one at a given Fermi level.", "definition": "The highest point of the lowest path that was found on which the guest can travel without end in at least one direction, counted from the defect's lowest form (a form is a relaxed local minimum), at a fixed charge and spin. As for diffusion in equilibrium, the path needn't pass through that form, though a guest that starts there has to get out of it first. The guest may take a host atom's site while that atom stays beside it (within 3.3 Å for the lowest form, unless the path has a lower one, and about 4.7 Å on the way, or 0.3 Å more in the larger cell). It leaves out the energy to form the defect, and any trapping at others.", "method": "Plane-wave PAW DFT in our DFT code, on the host's r²SCAN lattice, with the supercell fixed and all atoms free. Forms were relaxed from many starts and joined by climbing-image elastic bands, in r²SCAN at 420 eV, in 72 sites with one mean-value k-point. The search then went on from its low forms and hops in 270 sites with one mean-value k-point. In all it took 94 relaxations and 63 bands in r²SCAN. r²SCAN's barrier is from single points on the deciding structures, at 520 eV with 2×2×2 k-points. HSE06's adds to each of those the change from r²SCAN to HSE06 in the 72-site cell, where both relaxed the forms and the bands. HSE06 had no search of its own. The barrier has no spin polarisation. Single points at 420 eV, with the searches' k-points, then tested the lowest form and the highest saddle against r²SCAN's triplet and, if that lay under 2.5 eV above, against a start with opposite spins. Warnings about magnetism can come from those. A charged cell has a uniform background, and no correction, which would nearly cancel in a barrier. There is no zero-point, thermal, spin–orbit or added dispersion term.", "known_errors": "Against measured barriers of interstitials, r²SCAN missed 13 in covalent semiconductors, mostly silicon, by 0.11 eV on average (at worst 0.75 too low); 5 of H, Li and He in TiO₂, SnO₂ and In₂O₃ by 0.42 eV on average (at worst 1.15 too low); and 10 loosely measured ones, most in nitrides, by 0.43 eV on average (at worst 1.15 too low). HSE06 did about as well. None was of a halogen or in HfO₂, ZrO₂ or Al₂O₃, and a measured barrier can include trapping or be along a harder direction. The search can miss a lower form or path. A second one, with other random starts and twice the effort, moved 3 of 97 barriers by over 0.1 eV. VASP, on the same structures, came within 0.02 eV of 18 r²SCAN barriers of closed-shell defects in hosts with a gap, on average, and 0.11 at worst.", "doubts": ["Some of these results are doubtful; see the notes after them."], "migration_barrier_eV": {"r2SCAN": 1.76, "HSE06": 1.71}, "r2SCAN_barrier_is_for_travel": "along [0 0 1]", "directions": {"about": "These are r²SCAN's as relaxed, and those by extent count from form A. Directions and planes are in the conventional cell, and stand for their equivalents, which together may span more dimensions than one path does. All but the lowest had a lighter search, and so are upper bounds.", "r2SCAN_barriers_by_extent_of_travel_eV": {"along [0 0 1]": 1.76, "in all three dimensions": 1.91}, "if_it_never_rests_on_a_host_site": {"r2SCAN_barrier_eV": 1.63, "from_a_form_whose_r2SCAN_energy_is_eV": 0.13, "which_is": "Sb between the sites. Nearest to the guest are 6 O at 1.89 to 2.17 Å."}}, "path": {"about": "Structures and energies here are r²SCAN's as relaxed, before the final single points, and energies count from form A. A letter stands for all of a form's copies by symmetry, and a hop may be taken either way. Up to five of the lowest forms are listed, with those on the path. Other atoms than those named may lie well off their sites.", "forms": {"A": {"r2SCAN_energy_eV": 0.0, "is": "Sb on a site of Sn, with a displaced Sn atom 3.1 Å from it. Nearest to the guest are 6 O at 1.93 to 2.12 Å."}, "B": {"r2SCAN_energy_eV": 0.13, "is": "Sb between the sites. Nearest to the guest are 6 O at 1.89 to 2.17 Å."}, "C": {"r2SCAN_energy_eV": 0.3, "is": "Sb between the sites. Nearest to the guest are 6 O at 1.92 to 2.01 Å."}, "D": {"r2SCAN_energy_eV": 0.33, "is": "Sb 0.4 Å from a site of Sn, with a displaced Sn atom 2.9 Å from it. Nearest to the guest are 6 O at 1.89 to 2.25 Å."}, "E": {"r2SCAN_energy_eV": 1.69, "is": "Sb between the sites. Nearest to the guest are 6 O at 1.89 to 2.08 Å."}}, "hops": [{"hop": 1, "between": ["A", "D"], "largest_moves": "Sn by 1.6 Å", "r2SCAN_energies_along_it_eV": [0.0, 0.39, 1.02, 0.55, 0.33]}, {"hop": 2, "between": ["D", "B"], "largest_moves": "Sb by 1.7 Å", "r2SCAN_energies_along_it_eV": [0.33, 0.47, 0.78, 0.75, 0.68, 0.35, 0.13]}, {"hop": 3, "between": ["B", "C"], "largest_moves": "Sn by 1.2 Å", "r2SCAN_energies_along_it_eV": [0.13, 0.15, 0.19, 0.31, 0.3]}, {"hop": 4, "between": ["C", "C"], "largest_moves": "Sb by 1.6 Å", "r2SCAN_energies_along_it_eV": [0.3, 0.79, 1.76, 0.81, 0.3], "is_the_highest": true}], "a_sequence_of_hops_that_repeats": [1, 2, 3, 4, 3, 2, 1], "at_the_highest_saddle": "Nearest to the guest are 4 O at 1.90 Å."}, "r2SCAN_as_relaxed_by_sites_in_the_supercell_eV": {"72": 1.75, "270": 1.76, "72, for the larger cell's form and saddle": 1.76}, "structures": {"about": "The cells are the host's r²SCAN ones. The atoms are those within 4.5 Å of the guest, in Å from it, as r²SCAN relaxed them. The saddle needn't lie beside the lowest form.", "space_group": "P4_2/mnm (136)", "conventional_cell_ang": [[4.76, 0.0, 0.0], [0.0, 4.76, 0.0], [0.0, 0.0, 3.2]], "supercell_ang": [[14.28, 0.0, 0.0], [0.0, 14.28, 0.0], [0.0, 0.0, 16.002]], "lowest_form": ["Sb 0.00 0.00 0.00", "O -0.71 -0.97 -1.51", "O -1.31 1.42 0.05", "O -0.75 -0.92 1.59", "O 1.06 0.89 -1.43", "O 0.90 1.04 1.60", "O 1.70 -1.26 0.22", "Sn 2.59 0.01 1.66", "Sn 0.19 0.01 -3.18", "Sn -0.04 -0.03 3.31", "O -3.08 -1.45 0.05", "O -1.27 -3.32 0.06", "Sn -2.23 2.41 -1.58", "O 3.38 1.35 0.26", "O -1.25 1.44 -3.12", "Sn -2.24 -2.44 -1.55", "O 1.62 3.33 -0.02", "Sn -2.25 -2.45 1.65", "Sn -2.25 2.43 1.67", "O 1.77 -1.35 3.02", "O 1.67 -1.42 -3.11", "O -1.34 1.47 3.25", "Sn 2.58 2.37 -1.55", "Sn 2.60 -2.36 -1.57", "O -3.65 0.93 -1.54", "O -3.66 0.94 1.65", "O -0.74 3.82 -1.54", "Sn 2.53 2.89 1.66", "O 1.11 -3.78 -1.48", "O -0.71 3.81 1.65", "Sn 2.68 -2.89 1.69", "O 1.03 -3.90 1.65", "O 4.04 -0.88 -1.47"], "highest_saddle": ["Sb 0.00 0.00 0.00", "O 0.96 1.49 -0.69", "O -1.49 0.96 0.69", "O -0.96 -1.49 -0.69", "O 1.49 -0.96 0.69", "O 0.79 1.39 2.16", "O -1.39 0.79 -2.16", "O 1.39 -0.79 -2.16", "O -0.79 -1.39 2.16", "Sn -2.86 -0.05 -0.89", "Sn -0.05 2.86 0.89", "Sn 2.86 0.05 -0.89", "Sn 0.05 -2.86 0.89", "Sn -0.05 2.45 -2.44", "Sn 2.45 0.05 2.44", "Sn 0.05 -2.45 -2.44", "Sn -2.45 -0.05 2.44", "O -0.95 3.33 -0.82", "O 3.33 0.95 0.82", "O -3.33 -0.95 0.82", "O 0.95 -3.33 -0.82", "O 3.33 1.01 -2.51", "O -3.33 -1.01 -2.51", "O -1.01 3.33 2.51", "O 1.01 -3.33 2.51", "O 0.86 1.43 -3.95", "O -0.86 -1.43 -3.95", "O -1.43 0.86 3.95", "O 1.43 -0.86 3.95", "O 1.56 3.93 0.80", "O -3.93 1.56 -0.80", "O 3.93 -1.56 -0.80", "O -1.56 -3.94 0.80"]}, "notes_on_the_results": {"doubts": ["In r²SCAN a form with the displaced host atom further from the guest, or the host further rearranged, lies up to 0.4 eV below the lowest compact form. It isn't the zero here, so the barrier may be too low by that much, or the defect may break up before it travels."]}, "warnings_in_any_run_including_those_set_aside": {"cutoff_below_recommended": "The cutoff of 420 eV is below the recommended 500 eV.", "neb_end_point": "The last end point is at least 0.159 eV higher than another geometry on the same side of the energy maximum, so the barrier from this end point is underestimated.", "lost_moment": "An atom or the cell lost its initial magnetic moment."}, "run_times": ["a first look at one charge, with several r²SCAN relaxations side by side, in our DFT code (73 atoms): 146 s on 16 vCPUs (AMD EPYC).", "a stretch of the search, which is many r²SCAN relaxations and elastic bands, in our DFT code, 3 runs (73 to 271 atoms): 2,975 to 6,550 s each on 16 vCPUs (AMD EPYC).", "r²SCAN single point, in our DFT code, 2 runs (73 atoms): 15 to 16 s each on 16 vCPUs (AMD EPYC).", "r²SCAN single point, at the higher cutoff and on the finer mesh, in our DFT code, 4 runs (271 atoms): 349 to 405 s each on 16 vCPUs (AMD EPYC).", "relaxations in r²SCAN and then in HSE06, in our DFT code, 2 runs (73 atoms): 51 to 66 s each on 16 vCPUs (AMD EPYC).", "elastic bands in r²SCAN and then in HSE06, with their ends' relaxations, in our DFT code, 2 runs (73 atoms): 202 to 259 s each on 16 vCPUs (AMD EPYC).", "HSE06 single point, in our DFT code (73 atoms): 47 s on 16 vCPUs (AMD EPYC).", "r²SCAN single points that test a closed shell against spin-polarised states, in our DFT code, 2 runs (73 to 271 atoms): 45 to 741 s each on 16 vCPUs (AMD EPYC).", "r²SCAN and HSE06 single points that test a closed shell against spin-polarised states, in our DFT code (73 atoms): 178 s on 16 vCPUs (AMD EPYC)."]}